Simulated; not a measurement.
{"material": "W(110) on Ta₃N₅(110) (pseudobrookite structure)", "family": "metal films on covalent crystals", "design": {"metal": "W(110)", "substrate": "Ta3N5(110)"}, "interface": "W(110) on Ta₃N₅(110) (pseudobrookite structure)", "metal_structure": "bcc", "model": "A clean film on a clean face, at 0 K. It is strained to a common cell with at least six of its atoms to a layer, and never to a smaller one or a multiple of that, even where the two lattices match, so it usually meets the face at many different sites. The work of adhesion is the work to part them, or twice the metal's surface energy if that is less. The contact angle follows from it by the Young–Dupré equation.", "method": "r²SCAN+rVV10 with PAW at 450 eV, in the DFT code. The learned potential PET-MAD searched for the face's reconstruction and the film's placing, and DFT relaxed the lowest that it found, with the ceramic's lower half held and the film's outer layers rigid. There is no dipole correction. Each material's crystal and surface energy, and an insulator's band edges, were calculated once beforehand, and aren't among this design's timed runs.", "check_against_measurements": {"summary": "This method failed its check. The work of adhesion was compared with published wetting, mostly read at second hand. Nearly all is of liquid drops, whose works were divided by 0.78, the median ratio of the liquids' measured tensions to the calculated surface energies. On 27 pairs, changes were 0.65 J/m² off, where 0.45 was allowed and predicting none gives 0.61, and the values were 0.7 J/m² too high on average, perhaps because the measured faces were oxidised. Changes of metal on one crystal were 0.44 off, against 0.70, and changes of crystal 0.92, against 0.36. The angle was not scored, and the height and the barrier are unchecked. Only six of the listed crystals were compared, and no film of Sb, Bi or a compound.", "properties": {}}, "warnings": ["A barrier below about 1 eV may be no barrier at all, since r²SCAN's Fermi level stops near its own conduction edge, which lies up to 0.8 eV below HSE06's."], "work_of_adhesion_J_per_m2": 2.84, "work_to_part_J_per_m2": 2.84, "work_to_part_before_sides_relax_J_per_m2": 4.14, "work_to_part_by_PET_MAD_J_per_m2": 2.26, "given_back_as_sides_relax_J_per_m2": {"film": 0.13, "ceramic": 1.18}, "contact_angle_degrees": 106, "metal_surface_energy_J_per_m2": 3.91, "ceramic_surface_energy_mean_of_both_faces_J_per_m2": 1.48, "first_layer_above_highest_ceramic_atom_angstrom": 1.63, "first_layer_to_nearest_ceramic_atom": {"W–N": {"least_angstrom": 2.02, "mean_angstrom": 2.33, "film_atoms": 8, "film_atoms_near_the_least": 7, "near_means_within_angstrom": 0.35}, "W–Ta": {"least_angstrom": 2.71, "mean_angstrom": 3.02, "film_atoms": 8, "film_atoms_near_the_least": 5, "near_means_within_angstrom": 0.35}}, "in_the_top_angstrom_of_a_cell_of_the_bare_face": "5 N and 3 Ta", "area_angstrom2": 56.2, "film_principal_strains": [0.0425, -0.0461], "angle_as_laid_between_film_shortest_in_plane_bond_and_face_shortest_repeat_degrees": 0.0, "k_mesh": [5, 3, 1], "electron_barrier_with_HSE06_edges_eV": 0.3, "ceramic_HSE06_gap_on_its_mesh_eV": 2.29, "barrier_range_over_the_middle_atoms_eV": 0.16, "barrier_definition": "The bulk's HSE06 conduction edge, lined up on the electrostatic potential at the slab's middle atoms, less the slab's r²SCAN+rVV10 Fermi level. The range is the span of those atoms' line-ups. That span is between single sites of a thin, relaxed slab, and isn't the mean's error. In 173 test designs the innermost atoms alone moved the mean by at most about 0.25 eV.", "bulk_HSE06_and_r2SCAN_edges_seconds_on_16_CPUs": 50, "crystals": ["Ta₃N₅ is indexed in Cmcm, with a = 3.869 Å, b = 10.242 Å, c = 10.269 Å, as DFT relaxed it. It started from the Crystallography Open Database's entry 1005006, which PET-MAD relaxed first."], "structure_relaxed_by_PET_MAD": {"cell_angstrom": [[0.0, 5.474, 0.0], [-10.269, 0.0, 0.0], [0.0, 0.0, 28.927]], "elements": ["N", "N", "N", "Ta", "Ta", "Ta", "N", "N", "N", "N", "Ta", "Ta", "Ta", "N", "N", "N", "N", "N", "N", "Ta", "Ta", "Ta", "N", "N", "N", "N", "Ta", "Ta", "Ta", "N", "N", "N", "N", "N", "N", "Ta", "Ta", "Ta", "N", "N", "N", "N", "Ta", "Ta", "Ta", "N", "N", "N", "W", "W", "W", "W", "W", "W", "W", "W", "W", "W", "W", "W", "W", "W", "W", "W", "W", "W", "W", "W", "W", "W", "W", "W", "W", "W", "W", "W", "W", "W", "W", "W"], "positions_angstrom": [[-0.776, 0.036, 5.5], [-4.36, 0.037, 5.501], [-7.702, 4.826, 5.829], [-2.567, 4.678, 6.057], [-5.754, 4.143, 6.212], [-9.651, 4.142, 6.213], [-1.256, 3.118, 6.431], [-3.881, 3.115, 6.414], [-9.062, 2.206, 6.679], [-6.342, 2.207, 6.684], [-4.527, 1.451, 7.017], [-0.609, 1.45, 7.02], [-7.702, 0.859, 7.236], [-2.568, 0.352, 7.558], [-9.551, 5.156, 7.774], [-5.855, 5.155, 7.775], [-0.764, 1.585, 9.109], [-4.371, 1.586, 9.109], [-7.702, 0.893, 9.326], [-2.568, 0.529, 9.588], [-5.751, 5.379, 9.769], [-9.652, 5.379, 9.769], [-1.223, 4.551, 10.082], [-3.912, 4.551, 10.082], [-9.036, 3.668, 10.42], [-6.346, 3.647, 10.445], [-4.492, 2.805, 10.658], [-0.634, 2.791, 10.675], [-7.717, 2.186, 10.872], [-2.553, 1.845, 11.159], [-9.534, 1.218, 11.348], [-5.903, 1.136, 11.381], [-0.769, 2.918, 12.786], [-4.36, 2.946, 12.743], [-7.67, 2.213, 13.0], [-2.556, 1.929, 13.272], [-5.701, 1.358, 13.381], [-9.619, 1.48, 13.392], [-1.179, 0.735, 14.382], [-3.868, 0.416, 13.461], [-9.087, 5.016, 13.404], [-6.298, 5.2, 14.459], [-4.463, 4.202, 14.241], [-0.553, 4.3, 14.313], [-7.803, 3.878, 14.191], [-2.625, 3.33, 14.836], [-9.362, 2.772, 15.047], [-5.62, 2.563, 15.068], [-9.149, 4.16, 16.71], [-9.156, 6.917, 16.691], [-11.704, 6.175, 16.574], [-14.244, 5.578, 16.911], [-16.855, 4.971, 16.638], [-11.8, 3.512, 16.759], [-14.28, 8.284, 16.617], [-16.866, 7.588, 16.764], [-7.873, 3.162, 18.947], [-7.88, 5.88, 18.951], [-10.446, 5.204, 18.933], [-13.009, 4.51, 18.954], [-15.595, 3.834, 18.934], [-10.444, 7.919, 18.916], [-12.988, 7.263, 18.956], [-15.579, 6.588, 18.955], [-9.161, 4.176, 21.192], [-9.161, 6.913, 21.192], [-11.728, 6.229, 21.192], [-14.295, 5.544, 21.192], [-16.862, 4.86, 21.192], [-11.728, 3.492, 21.192], [-14.295, 8.282, 21.192], [-16.862, 7.597, 21.192], [-7.877, 3.15, 23.427], [-7.877, 5.887, 23.427], [-10.444, 5.202, 23.427], [-13.012, 4.518, 23.427], [-15.579, 3.834, 23.427], [-10.444, 7.94, 23.427], [-13.012, 7.255, 23.427], [-15.579, 6.571, 23.427]]}, "structure_relaxed_by_DFT": {"cell_angstrom": [[0.0, 5.474, 0.0], [-10.269, 0.0, 0.0], [0.0, 0.0, 28.927]], "elements": ["N", "N", "N", "Ta", "Ta", "Ta", "N", "N", "N", "N", "Ta", "Ta", "Ta", "N", "N", "N", "N", "N", "N", "Ta", "Ta", "Ta", "N", "N", "N", "N", "Ta", "Ta", "Ta", "N", "N", "N", "N", "N", "N", "Ta", "Ta", "Ta", "N", "N", "N", "N", "Ta", "Ta", "Ta", "N", "N", "N", "W", "W", "W", "W", "W", "W", "W", "W", "W", "W", "W", "W", "W", "W", "W", "W", "W", "W", "W", "W", "W", "W", "W", "W", "W", "W", "W", "W", "W", "W", "W", "W"], "positions_angstrom": [[-0.776, 0.036, 5.5], [-4.36, 0.037, 5.501], [-7.702, 4.826, 5.829], [-2.567, 4.678, 6.057], [-5.754, 4.143, 6.212], [-9.651, 4.142, 6.213], [-1.256, 3.118, 6.431], [-3.881, 3.115, 6.414], [-9.062, 2.206, 6.679], [-6.342, 2.207, 6.684], [-4.527, 1.451, 7.017], [-0.609, 1.45, 7.02], [-7.702, 0.859, 7.236], [-2.568, 0.352, 7.558], [-9.551, 5.156, 7.774], [-5.855, 5.155, 7.775], [-0.764, 1.585, 9.109], [-4.371, 1.586, 9.109], [-7.702, 0.893, 9.326], [-2.568, 0.529, 9.588], [-5.751, 5.379, 9.769], [-9.652, 5.379, 9.769], [-1.223, 4.551, 10.082], [-3.912, 4.551, 10.082], [-9.035, 3.654, 10.385], [-6.35, 3.644, 10.414], [-4.5, 2.809, 10.68], [-0.623, 2.803, 10.696], [-7.706, 2.204, 10.885], [-2.561, 1.838, 11.144], [-9.522, 1.204, 11.324], [-5.891, 1.133, 11.359], [-0.755, 2.895, 12.77], [-4.384, 2.936, 12.726], [-7.671, 2.221, 12.979], [-2.558, 1.936, 13.274], [-5.746, 1.371, 13.393], [-9.643, 1.43, 13.37], [-1.184, 0.706, 14.311], [-3.887, 0.439, 13.524], [-9.122, 4.973, 13.346], [-6.321, 5.176, 14.409], [-4.482, 4.219, 14.213], [-0.575, 4.266, 14.321], [-7.841, 3.875, 14.183], [-2.623, 3.319, 14.806], [-9.357, 2.676, 15.033], [-5.584, 2.53, 15.064], [-9.162, 4.148, 16.69], [-9.174, 6.894, 16.68], [-11.746, 6.166, 16.566], [-14.267, 5.532, 16.869], [-16.895, 4.954, 16.644], [-11.818, 3.486, 16.73], [-14.289, 8.241, 16.61], [-16.881, 7.578, 16.751], [-7.899, 3.131, 18.917], [-7.902, 5.853, 18.938], [-10.463, 5.175, 18.906], [-13.03, 4.496, 18.917], [-15.612, 3.806, 18.917], [-10.455, 7.893, 18.904], [-13.013, 7.253, 18.942], [-15.593, 6.572, 18.923], [-9.175, 4.157, 21.17], [-9.175, 6.894, 21.17], [-11.742, 6.21, 21.17], [-14.31, 5.526, 21.17], [-16.877, 4.841, 21.17], [-11.742, 3.473, 21.17], [-14.31, 8.263, 21.17], [-16.877, 7.578, 21.17], [-7.891, 3.131, 23.406], [-7.891, 5.868, 23.406], [-10.459, 5.183, 23.406], [-13.026, 4.499, 23.406], [-15.593, 3.815, 23.406], [-10.459, 7.921, 23.406], [-13.026, 7.236, 23.406], [-15.593, 6.552, 23.406]]}, "run_times": ["search of a film's placings with PET-MAD (80 atoms): 93 s on 16 vCPUs (Intel Xeon).", "r²SCAN+rVV10 relaxation of a slab, 5 runs (32 to 80 atoms): 61 to 531 s each on 16 vCPUs (AMD EPYC, Intel Xeon).", "r²SCAN+rVV10 levels of a slab (80 atoms): 66 s on 16 vCPUs (AMD EPYC)."]}